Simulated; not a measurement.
{"formula": "PuBr3·6H2O", "space_group": "P2/c", "property": "magnetic ordering temperature, exchange couplings and magnons", "method": {"name": "r²SCAN+rVV10 fit to collinear orders' energies, with a classical Monte Carlo", "program": "The DFT code and UppASD 6.0.2", "known_error": "Our tests had too few crystals with such spins to give its error."}, "notes": ["These values belong to the calculated collinear order, which may well not be the real one, and another order would have others.", "The couplings are from the energies of collinear orders, with the relaxed crystal held. 15 runs were made, in cells of up to 88 atoms. The k-meshes have 24 to 36 points.", "The Curie–Weiss temperature is much rougher than an ordering temperature, and can have the wrong sign where couplings compete.", "With the same couplings, quantum spins S would have mean-field and Curie–Weiss temperatures (S + 1)/S times as large as these classical ones.", "The remaining notes are on the crystal's structure and ground state.", "A partly filled 5f shell has several states in r²SCAN, and a calculation can end in one that is up to 0.1 eV per atom above the lowest, with another gap and another ranking of the magnetic orders.", "r²SCAN puts the filled 5f levels of plutonium too high and the empty ones too low, so the real gap may be much wider than r²SCAN's, as it was by 1.5 to 2 eV in our tests of three dioxides.", "With spin–orbit coupling a gap in r²SCAN+rVV10 is usually too narrow, so it needn't be nearer the real one than the gap without.", "r²SCAN+rVV10 can choose the wrong magnetic order, or give one to a crystal that really has none."], "caution": "The crystal's structure or ground state is in some doubt; see the notes after the results.", "values": {"curie_temperature_K": null}, "structure": {"cell": {"a": 8.138, "b": 6.692, "c": 12.533, "beta": 127.39}, "sites": [["Pu", "2e", 0, 0.1772, 0.25], ["O", "4g", 0.0559, 0.4318, 0.1372], ["O", "4g", 0.2676, 0.0661, 0.2271], ["O", "4g", 0.3321, 0.3175, 0.4363], ["H", "4g", 0.0279, 0.4455, 0.8947], ["H", "4g", 0.1949, 0.4757, 0.1716], ["H", "4g", 0.2502, 0.0957, 0.1441], ["H", "4g", 0.3304, 0.0661, 0.7536], ["H", "4g", 0.3707, 0.3436, 0.5256], ["H", "4g", 0.459, 0.2675, 0.4531], ["Br", "2f", 0.5, 0.6334, 0.25], ["Br", "4g", 0.2087, 0.161, 0.9507]], "relaxed_in": "r²SCAN+rVV10", "starting_structure": "a measured one from the Crystallography Open Database"}, "ground_state": {"method": "r²SCAN+rVV10", "program": "dft", "energy_above_hull_meV_per_atom": 0, "magnetic_order": "ferromagnetic", "kind_of_order_is_decided_in_this_method": false}, "notes_on_the_results": {"notes": ["Because of the f moments of Pu, none of the figures below is given as a value.", "They are fitted to E = −Σ J e·e over pairs of unit vectors, so a positive J favours parallel spins. There are 6 couplings, out to 8.1 Å, which take in those of longer bonds. Of the couplings, 2 are too small to tell from none, and taken as none. The fit misses the energies by 0.00 meV per spin, where those energies span 0.23 meV per spin. The spins are Pu 5.0 μB, by the orders' net moments. Spin–orbit coupling is left out, and the functional describes the f moments of Pu badly, so what follows may be far from the truth.", "The chief couplings in meV, each with the first atom's number of such neighbours: Pu–Pu +0.06 (2 at 6.70 Å), +0.02 (2 at 6.70 Å), +0.03 (2 at 7.01 Å), 0.00 (2 at 7.61 Å).", "All of one atom's couplings add up to: Pu +0.23 meV.", "In the model this order is stable against every small turn, so no spiral, canting or other order lies lower.", "In a classical Monte Carlo (UppASD) it orders at 0.62 K, against 0.91 K in mean field. The Curie–Weiss temperature is +0.91 K for these classical spins.", "Magnons, by UppASD's linear spin-wave theory without anisotropy: their band is 0.18 meV wide, and the stiffness D of ħω = Dq² is 0.61 meV Å², the geometric mean of three principal values that run from 0.34 to 1.2. That is an exchange stiffness A of 0.00 pJ/m.", "The remaining notes are on the crystal's structure and ground state.", "The ground state's moments on plutonium are the spins alone, without the orbital moments that spin–orbit coupling brings. The real moments on plutonium, and their order, may be quite different, or they may vanish.", "The magnetic order is undecided, since the lowest states are too close to rank with confidence."]}, "run_times": {"this_property": ["r²SCAN+rVV10 single point, 15 runs (spin-polarised): from 85 s (44 atoms, 36 k-points) to 7.5 min (88 atoms, 24 k-points) on 16 vCPUs (Intel Xeon), summing to 48 min.", "UppASD, classical Heisenberg Monte Carlo temperature scan with the model's ground state and spin waves (2 spins and 8 couplings per cell, supercells of some thousands of spins): 13 s on 16 vCPUs (Intel Xeon).", "Together these used 13 vCPU-hours."]}}